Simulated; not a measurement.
{"formula": "LiPm2FeO6", "space_group": "R-3", "property": "Mössbauer parameters", "of": {"nucleus": "57Fe"}, "method": {"name": "r²SCAN", "program": "our DFT code", "known_error": ""}, "notes": ["The parameters are for atoms at rest. Velocities are for the γ ray of 14.41 keV. They are calculated without the U, on the structure and in the magnetic order that r²SCAN+U gave. The splitting has the sign of eQVzz, for the excited level's tabulated quadrupole moment Q of +160 mb (Stone, IAEA, INDC(NDS)-0833, 2021).", "The isomer shift is against α-iron, at room temperature, from the density at the nucleus by a straight line that is fitted to the measured shifts of 37 sites. It puts iron(III) oxides about 0.1 mm/s too high, and high-spin iron(II) salts as much too low. A negative field opposes the moment. The field isn't given as a value for a crystal with a gap, or with O, S, F, Cl or Br, since in high-spin iron(III) salts the functional gives only about 55% of the measured one, and in high-spin iron(II) salts the orbital and dipolar parts, which are left out, can cancel most of it. Any hyperfine field from the 4f moments of Pm is left out.", "The gradients are those of the magnetic state, whose order, uneven filling of the orbitals or slight distortion can give a site a gradient or an asymmetry that the structure's symmetry forbids.", "The remaining notes are on the crystal's structure and ground state.", "Pm is calculated as trivalent, with its 4f electrons held in the core, so their moment and levels are left out. Its PAW file is pslibrary's, regenerated with an added f projector that was set by agreement with VASP.", "In our tests on oxides, the gap in r²SCAN with a U missed measured ones by 0.5 eV on average, and was about as often too wide as too narrow.", "r²SCAN+U can choose the wrong magnetic order, or give one to a crystal that really has none."], "structure": {"cell": {"a": 5.421, "c": 12.729}, "sites": [["Li", "3a", 0, 0, 0], ["Pm", "6c", 0, 0, 0.2501], ["Fe", "3b", 0, 0, 0.5], ["O", "18f", 0.0188, 0.443, 0.2486]], "relaxed_in": "r²SCAN+U (U = 2.5 eV on Fe)", "starting_structure": "a guess, made by putting other elements into another crystal's structure, and relaxing or resizing it with learned potentials"}, "values": {"sites": {"Fe": {"isomer_shift_mm_per_s": -0.36, "quadrupole_splitting_mm_per_s": 0.07, "Vzz_1e21_V_per_m2": 0.42, "asymmetry": 0.16, "Vzz_axis": "along c", "contact_hyperfine_field_T": null, "spin_moment_in_atomic_sphere_μB": 2.39}}}, "ground_state": {"method": "r²SCAN+U", "program": "our DFT code", "energy_above_hull_meV_per_atom": 0, "magnetic_order_without_4f_moments": "antiferromagnetic"}, "notes_on_the_results": {"notes": ["At Fe the calculation gives a contact hyperfine field of −12.1 T.", "By Löwdin's projections, Fe's d orbitals hold 5.91 electrons, and dxy + dx²−y² − (dxz + dyz)/2 − dz² is −0.02, with z along the axis of Vzz. These counts move charge from anions to cations, so they compare only between sites with like neighbours, and to about 0.03 electron. A positive imbalance makes Vzz more positive, but uneven p orbitals, which aren't counted, often outweigh it."]}, "run_times": {"this_property": ["Our DFT code, r²SCAN single point, 2 runs (20 atoms, spin-polarised): 6 s (48 k-points) and 11 s (192 k-points) on 16 vCPUs (AMD EPYC).", "Our DFT code, r²SCAN single point with electric field gradients (20 atoms, 192 k-points, spin-polarised): 21 s on 16 vCPUs (AMD EPYC).", "Our DFT code, r²SCAN single point (20 atoms, 192 k-points, spin-polarised): 29 s on 16 vCPUs (AMD EPYC).", "Together these used 18 vCPU-minutes."]}}